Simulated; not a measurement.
{"formula": "InBO3", "space_group": "R-3c", "property": "point defect", "of": {"defect": "Sn on In's site"}, "method": {"name": "r²SCAN supercell at one k-point, searched from several starting structures in PBEsol, corrected for its size, and set against HSE06's band edges", "program": "VASP 6.6.1, with our DFT code for the band edges and the permittivity, and pydefect 0.10.1 for the correction", "known_error": "Twenty donors' levels were 0.15 eV from measured ones on average, but the seven deeper than 0.1 eV were 0.4 off and the worst 1.4; formation energies were 0.5 eV off for Schottky and Frenkel pairs, nearly all in halides, and a like calculation of neutral oxygen vacancies was 0.8 eV off."}, "notes": ["Charges from +1 to −1 were calculated, in a supercell of 80 atoms whose images lie 9.7 Å apart. There, at one mean-value k-point, away from Γ, VASP relaxed eight defect structures with PBEsol, and then, with r²SCAN, the best at each charge that the defect held. A relaxation stops, often at its first step in the second functional, once it is predicted to gain under 4 meV more in the first or 8 meV in the second, and that gain is counted. One that runs out of steps may have up to 50 meV left. The size correction (after Kumagai and Oba) uses a static permittivity of 9.3 to 9.5 by axis.", "The remaining notes are on the crystal's structure and ground state.", "The gap in r²SCAN is typically 20 to 30% too narrow, by our tests."], "caution": "Some of these results are doubtful; see the notes after them.", "values": {"host_band_gap_eV": 4.7, "stable_charges": [1, 0], "further_charges_may_be_stable": true, "transition_levels": [{"charges": "+1/0", "above_valence_band_eV": null, "below_conduction_band_eV": null}], "formation_energy_with_fermi_level_at_valence_band_top_eV": {"+1": -3.07, "0": null, "-1": 5.45}, "formation_energy_with_fermi_level_in_mid_gap_eV": -0.72, "growth_for_these_energies": {"favours_the_defect": "most", "chemical_potentials_from_elements_at_0_K_eV": {"Sn": -0.27, "In": -1.07}, "in_equilibrium_with": ["solid SnO₂ from the Materials Project", "solid Sn₃B₄O₉ from OQMD", "solid SnB₄O₇ from the Materials Project"]}, "unpaired_electrons": {"+1": 0, "0": 1}}, "structure": {"cell": {"a": 4.841, "c": 15.511}, "sites": [["In", "6b", 0, 0, 0], ["B", "6a", 0, 0, 0.25], ["O", "18e", 0.2844, 0, 0.25]], "relaxed_in": "r²SCAN", "starting_structure": "a measured one from the Crystallography Open Database"}, "ground_state": {"method": "r²SCAN", "program": "our DFT code", "energy_above_hull_meV_per_atom": 0, "magnetic_order": "none"}, "notes_on_the_results": {"notes": ["Aligned by the mean electrostatic potential, HSE06's valence-band top lies 0.83 eV below r²SCAN's, and its conduction-band bottom 0.26 eV above r²SCAN's, whose gap is 3.61 eV with the supercell's settings. Unless it is said below, a deep level stays put while those edges move, so its depth changes by that edge's shift.", "It isn't known whether the defect can turn negative.", "At a charge of +1, it has 6 O at 2.09 Å, where In had 6 O at 2.17 Å. At a charge of 0 the defect has the localised electron. 42% of its orbital is on one Sn, with 42% in all on six O nearby. The Sn's 6 bonds to O, of 2.09 Å, lengthen by 0.13 Å.", "The following capture's numbers are only for information, and aren't settled, since the energy of one of its two charges isn't. At a charge of 0 the defect can capture a hole from the valence-band top, which frees 3.75 eV. The atoms then move, by 1.7 amu^½ Å in mass-weighted distance, and give 1.35 eV to phonons, so the emission peaks at 2.40 eV. Of that relaxation, 0.35 eV is the correction for the cell's size, mostly for the ions' polarisation beyond it. The motion and its forces are only those within the cell. By the forces that set off that motion, the phonons' mean energy is 74 meV, and so the Huang–Rhys factor is 18. That makes the band 0.75 eV wide at half its height in the cold, and 0.79 eV at 300 K. The two states' parabolas cross 1.1 eV up, which is the classical barrier to capture without light. Any error in HSE06's gap passes into these energies.", "At a charge of 0 the electron is loosely trapped. In our tests such ones came out up to 1.1 eV deeper than in HSE06, so that charge's energy and levels aren't settled.", "These numbers aren't settled, and are only for information. With the Fermi level at the valence-band top, the formation energy came out at 0.68 eV at a charge of 0. A localised carrier's energy is from an orbital of the distorted cell without it, and moves with its band edge from r²SCAN to HSE06. Counted from the valence-band top, the runs put the level (+1/0) at 3.75 eV.", "O₂ is taken as no richer than at 1000 K and 1 bar, and all else is at 0 K. With the Fermi level less than 3.07 eV above the valence-band top its energy is below zero, so it would form until it had pushed the Fermi level back.", "Only the nearest neighbours are listed, so longer bonds may be left out. HSE06 often makes so wide a gap too narrow, by a few tenths of an eV or, in the widest, by over 2 eV, so levels may lie further from one edge or both than is given, and one just inside the true gap may be missed. The edges' error also passes into the formation energies of charged states, and of those with a shallow or localised carrier."]}, "run_times": {"this_property": ["Our DFT code, r²SCAN single point (10 atoms, 108 k-points): 4 s on 4 vCPUs (AMD EPYC 9R45).", "Our DFT code, HSE06 single point (10 atoms, 4×4×4 k-mesh): 5 s on 16 vCPUs (AMD EPYC).", "Our DFT code, r²SCAN single point with band energies (10 atoms, 196 k-points, bands at 4 k-points): 6 s on 4 vCPUs (Intel Xeon 6975P-C).", "Our DFT code, r²SCAN DFPT Γ-point phonons, permittivity and Born charges with their ground state (10 atoms, 108 k-points, further k-points of its own for the field's response): 21 s on 4 vCPUs (Intel Xeon 6975P-C).", "pydefect, finite-size charge corrections, 11 runs: 2 to 4 s each on 4 vCPUs, summing to 30 s.", "Its runs, timed or not, include those on the perfect crystal, and any on an element, but not those behind its hull of competing phases."]}}